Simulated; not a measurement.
{"formula": "RaMnO3", "space_group": "P6_3/mmc", "property": "magnetic ordering temperature, exchange couplings and magnons", "method": {"name": "r²SCAN linear response, with a classical Monte Carlo", "program": "The DFT code and UppASD 6.0.2", "known_error": "On insulators it came within a fifth of the measured ordering temperature for 10 of 16 in our first test, but within a quarter for only 3 of 11 in a second, where it gave 0.5 to 5 times the measured one."}, "notes": ["These values belong to the calculated collinear order, which may well not be the real one, and another order would have others.", "The spins are turned slightly, with all the electrons free to relax, and the energy is mapped on E = −Σ J e·e over pairs of unit vectors, so a positive J favours parallel spins.", "The response is on a k-mesh of 64 points, with 212 empty bands and a smearing of 0.05 eV.", "The response leaves out the U with which the crystal was relaxed.", "The model leaves out anisotropy, which can hold a collinear order against a small gain.", "The Curie–Weiss temperature is much rougher than an ordering temperature, and can have the wrong sign where couplings compete.", "A coupling's neighbours are the number of such pairs that an atom of its first site has, on average.", "With the same couplings, quantum spins S would have mean-field and Curie–Weiss temperatures (S + 1)/S times as large as these classical ones.", "For Cr, Mn, Fe and Ni, r²SCAN's couplings are about 1.1 to 1.7 times too strong (judging by Alaei et al., arXiv:2504.15764). Classical spins order too low, which partly hides that in the temperature.", "The values leave out spin–orbit coupling.", "The remaining notes are on the crystal's structure and ground state.", "Nearly all the compounds of Ra from which the hull is built are copies of like elements' compounds, so a missing competing phase is likelier than usual.", "In our tests on oxides, the gap in r²SCAN with a U missed measured ones by 0.5 eV on average, and was about as often too wide as too narrow.", "r²SCAN+U can choose the wrong magnetic order, or give one to a crystal that really has none."], "caution": "Some of these results are doubtful; see the notes after them.", "structure": {"cell": {"a": 5.861, "c": 4.868}, "sites": [["Ra", "2c", "1/3", "2/3", 0.25], ["Mn", "2a", 0, 0, 0], ["O", "6h", 0.8554, 0.7108, 0.25]], "relaxed_in": "r²SCAN+U (U = 1.7 eV on Mn)", "starting_structure": "a guess, made by putting other elements into another crystal's structure, with its cell estimated from like compounds, by learned potentials and a fit to DFT's volumes"}, "values": {"neel_temperature_K": null, "mean_field_temperature_K": 557, "curie_weiss_temperature_K": -521, "model_keeps_the_order": false, "magnon_bandwidth_meV": null, "mean_spins_with_what_they_induce_μB": {"Mn": 2.82}, "chief_couplings": [{"pair": "Mn–Mn", "distance_Å": 2.43, "neighbours": 2, "spins": "opposed", "J_meV": -69.1}, {"pair": "Mn–Mn", "distance_Å": 4.87, "neighbours": 2, "spins": "parallel", "J_meV": 2.6}, {"pair": "Mn–Mn", "distance_Å": 5.86, "neighbours": 6, "spins": "67% opposed", "J_meV": -0.31}]}, "ground_state": {"method": "r²SCAN+U", "program": "dft", "energy_above_hull_meV_per_atom": 0, "magnetic_order": "antiferromagnetic"}, "notes_on_the_results": {"notes": ["In this calculation it is an insulator.", "All of one atom's couplings add up to: Mn +144 meV. In such a sum each counts as positive where it favours this order. The model fades them out between 7 and 14 Å, and each sum is of the faded ones, though the chief couplings are given whole. In the model, parallel spins lie 139 meV per spin above this order, with the structure held.", "Cooled in UppASD, the model ends in a spiral or canted state, 0.14 meV per spin below this order. That gain is 0.2% of the cooled state's energy. In that state the Mn–Mn pairs at 5.86 Å that are parallel in this order have a mean cosine of −0.50, and the Mn–Mn pairs at 5.86 Å that are opposed in this order have a mean cosine of −0.50.", "In a classical Monte Carlo (UppASD) the cooled state orders at 53 K, against 557 K in mean field. Since that state isn't the collinear order that was calculated, only the mean-field figure, which is nearly the same for both, is given as a value. Its couplings of over a twentieth of the strongest join the spins only into chains. The Monte Carlo's figure then rests on what little holds the order together, and on the shape of the sample that was simulated, so it isn't given as a value. Whether and where the real crystal orders would also depend on quantum fluctuations and on the anisotropy, which is left out.", "The remaining notes are on the crystal's structure and ground state.", "The crystal's relaxation began in space group P6_3mc with 10 atoms in the primitive cell, and ended within 0.03 Å of the higher symmetry of space group P6_3/mmc."]}, "run_times": {"this_property": ["r²SCAN single point (20 atoms, 48 k-points, spin-polarised, light settings): 52 s on 4 vCPUs (AMD EPYC).", "r²SCAN single point with exchange couplings (20 atoms, 64 k-points, spin-polarised): 7.2 min on 16 vCPUs (Intel Xeon).", "UppASD, classical Heisenberg Monte Carlo temperature scan with the model's ground state (4 spins and 320 couplings per cell, supercells of some thousands of spins): 38 s on 16 vCPUs (AMD EPYC).", "Together these used 2.1 vCPU-hours."]}}